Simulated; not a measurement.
{"formula": "BiCrO4Cl", "space_group": "C2/m", "property": "relaxed structure and formation energy", "method": {"name": "r²SCAN", "program": "dft", "known_error": "On oxides and halides in our tests, it missed measured formation enthalpies by 0.07 eV per atom and volumes by 1% on average. Its competing phases and elements may have used any of our builds. Put on one zero, their energies agreed within 0.13 meV per atom in nine of ten, but about one magnetic run in fifty ended in another state."}, "notes": ["A learned potential took the relaxation's first steps, and DFT finished it. No distortion of lower symmetry was looked for, except any that an order of spins or orbitals brings, so the crystal may be unstable against one.", "The values with spin–orbit coupling rest on a further run, with no atom moved. All the others leave it out. In our tests on four compounds of Pb, formation energies lay 0.12 eV per atom below measured enthalpies on average without the coupling, and 0.03 below with it.", "The hull is built from a list of measured and predicted phases of these elements, in the same method. Most of those were relaxed by a learned potential and then loosely by DFT, which in a few left the potential's cell as it was.", "In our tests the cohesive energies of 22 transition metals missed by 0.4 eV per atom on average, and a compound carries its elements' errors in proportion.", "Without spin–orbit coupling, which lowers free atoms of Tl, Pb, Bi and Po, the cohesive energy is too high.", "A label such as O1 counts that element's sites, in the structure's order.", "Our list of phases has no other structure of this formula, so none was compared.", "With spin–orbit coupling a gap in r²SCAN is usually too narrow, so it needn't be nearer the real one than the gap without."], "caution": "Some of these results are doubtful; see the notes after them.", "values": {"formation_energy_eV_per_atom": -1.59, "energy_above_hull_meV_per_atom": 0, "cohesive_energy_eV_per_atom": 4.22, "band_gap_eV": 2.33, "gap_is_direct": false, "least_direct_gap_eV": 2.5, "density_g_per_cm3": 4.98, "volume_Å3_per_atom": 17.17, "magnetic_order": "none", "formation_energy_with_spin_orbit_eV_per_atom": -1.514, "band_gap_with_spin_orbit_eV": 2.22, "least_direct_gap_with_spin_orbit_eV": 2.39, "dimensions_of_bonding": 3, "is_polar": false, "nearest_neighbours_Å": {"Cr–O": 1.6, "Bi–O": 2.31, "Bi–Cl": 2.65}, "neighbours": {"Bi": "6 O at 2.31 to 2.74 Å and 2 Cl at 2.65 and 2.79 Å", "Cr": "4 O (1 at 1.60, 1 at 1.63 and 2 at 1.67 Å) [CrO₄ tetrahedron, angles 103 to 111°]", "Cl": "2 Bi at 2.65 and 2.79 Å (104° apart)", "O1": "1 Cr at 1.63 Å and 1 Bi at 2.31 Å (Cr–O–Bi 165°)", "O2": "1 Cr at 1.60 Å and 1 Bi at 2.58 Å (Cr–O–Bi 168°)", "O3": "1 Cr at 1.67 Å and 2 Bi at 2.34 and 2.74 Å"}, "shortest_distances_of_other_pairs_Å": {"Bi–Cr": 3.43}, "lowest_mixture_of_other_formulas": [{"formula": "Bi2Cr4O15", "space_group": "P-1", "share_of_atoms": 0.75, "formation_energy_eV_per_atom": -1.683}, {"formula": "BiCl3", "space_group": "Cmc2_1", "share_of_atoms": 0.143, "formation_energy_eV_per_atom": -1.15, "structure_is_from": "our own calculations"}, {"formula": "BiOCl", "space_group": "P4/nmm", "share_of_atoms": 0.107, "formation_energy_eV_per_atom": -1.415, "structure_is_from": "the Materials Project"}], "energy_above_that_mixture_meV_per_atom": -12}, "structure": {"cell": {"a": 10.165, "b": 7.238, "c": 6.764, "beta": 105}, "sites": [["Bi", "4i", 0.216, 0, 0.1339], ["Cr", "4i", 0.3609, 0, 0.7282], ["Cl", "4i", 0.0176, 0, 0.7607], ["O", "4i", 0.2779, 0, 0.4867], ["O", "4i", 0.4782, 0, 0.2494], ["O", "8j", 0.1835, 0.319, 0.1507]], "relaxed_in": "r²SCAN", "before_relaxation": {"source": "a calculated one from the Alexandria database", "space_group": "C2/m", "cell": {"a": 10.266, "b": 7.341, "c": 6.847, "beta": 105.23}, "sites": [["Bi", "4i", 0.2157, 0, 0.1294], ["Cr", "4i", 0.3591, 0, 0.7283], ["Cl", "4i", 0.0162, 0, 0.7634], ["O", "4i", 0.2776, 0, 0.4849], ["O", "4i", 0.4783, 0, 0.2456], ["O", "8j", 0.1871, 0.3188, 0.1511]]}}, "notes_on_the_results": {"notes": ["In a separate calculation of its elastic constants at 0 K, a strain lowered the structure's energy, so it came out mechanically unstable. These values are for it undistorted.", "Through its 2 Cl and 6 O, Bi shares edges with 3 Bi and 1 Cr, and corners with 4 Cr. Through its 4 O, Cr shares an edge with 1 Bi, and corners with 4 Bi.", "The formation energy is relative to rhombohedral Bi, antiferromagnetic bcc Cr, Cl₂ molecules and O₂ molecules.", "The relaxed crystal is itself among the listed phases, one from Alexandria.", "No moments survive from a start with parallel spins.", "The band gap is indirect, from a point near k = (0.08, 0, 0.32) to a point near k = (0.9, 0, 0.18). The least direct gap lies at a point near k = (0.55, 0, 0.08). Here k is in the reciprocal axes of the conventional cell.", "Without spin–orbit coupling, a wide gap in r²SCAN of an oxide of Bi is typically within about 10% of the measured edge of absorption."]}, "run_times": {"relaxation_and_ground_state": ["The learned potential PET-OMat, first guess at the structure, which DFT may not use (14 atoms): 9 s on 4 vCPUs (AMD EPYC).", "r²SCAN single point, 2 runs (14 atoms): 11 s (24 k-points) and 22 s (48 k-points, spin-polarised) on 4 vCPUs (Intel Xeon).", "r²SCAN single point (14 atoms, 180 k-points): 5 s on 16 vCPUs (AMD EPYC).", "r²SCAN relaxation (14 atoms, 48 k-points, 9 steps): 7 s on 16 vCPUs (AMD EPYC).", "r²SCAN single point with band energies (14 atoms, 48 k-points, bands at 106 k-points): 5 s on 16 vCPUs (AMD EPYC).", "r²SCAN single point with band energies, 2 runs (14 atoms, 48 k-points): 19 s (bands at 15 k-points) and 31 s (bands at 49 k-points) on 4 vCPUs (Intel Xeon).", "r²SCAN+SOC single point with band energies, 2 runs (14 atoms, 24 k-points): 10 s (with a search for the band edges over many further k-points) and 11 s (bands at 14 k-points) on 16 vCPUs.", "Together these used 16 vCPU-minutes."]}}